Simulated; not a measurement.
{"formula": "Ag3IrBr8", "space_group": "R-3m", "property": "band gap", "method": {"name": "HSE06, without phonons or spin–orbit coupling", "program": "dft", "known_error": "In our tests HSE06 closed several narrow gaps, of up to 0.3 eV, and an optical one of 0.75 eV. A zero can also be false where the real crystal has a lower symmetry."}, "notes": ["The calculation keeps the crystal's symmetry, so it could miss a gap that needs orbitals or charges to order, or atoms to pair."], "caution": "The crystal's structure or ground state is in some doubt; see the notes after the results.", "structure": {"cell": {"a": 7.986, "c": 17.425}, "sites": [["Ag", "9d", 0.5, 0, 0.5], ["Ir", "3b", 0, 0, 0.5], ["Br", "6c", 0, 0, 0.2424], ["Br", "18h", 0.1451, 0.8549, 0.5834]], "relaxed_in": "r²SCAN+rVV10", "starting_structure": "a guess, made by putting other elements into another crystal's structure, and relaxing or resizing it with learned potentials"}, "values": {"band_gap_eV": 0.0, "band_gap_with_spin_orbit_eV": null}, "ground_state": {"method": "r²SCAN+rVV10", "program": "dft", "energy_above_hull_meV_per_atom": 1, "band_gap_eV": 0.0, "band_gap_with_spin_orbit_eV": 0.0, "magnetic_order": "none"}, "notes_on_the_results": {"notes": ["HSE06 with spin–orbit coupling wasn't run, since so plain a metal would have no gap with it either.", "The remaining notes are on the crystal's structure and ground state.", "In our runs, under 1% of the halogen-rich crystals that began from a measured structure were metals without moments. So the real crystal may distort, split its valences or take moments, and have a gap, though HSE06 seldom opened one in such a metal's own structure."]}, "run_times": {"this_property": ["HSE06 single point with band energies (12 atoms, 4×4×4 k-mesh, bands at 5 k-points): 81 s on 16 vCPUs (Intel Xeon).", "HSE06 single point (12 atoms, 4×4×4 k-mesh): 25 s on 16 vCPUs (AMD EPYC).", "Together these used 28 vCPU-minutes."]}}